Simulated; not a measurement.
{"formula": "Ba3GaSb3", "space_group": "Pnma", "property": "surface energy and band edges", "of": {"face": "(1 0 0)", "termination": "3 Ba (out of Ba3Sb3), with 3 Sb (out of Ba3Sb3) at 0.38 Å, 2 Ga at 1.95 Å, Ba3Sb3 at 3.52 Å, Ba3Sb3 at 3.88 Å, 2 Ga at 5.45 Å, Ba3Sb3 at 7.05 Å, Ba3Sb3 at 7.42 Å and 2 Ga at 9.02 Å beneath it as cut"}, "method": {"name": "r²SCAN+rVV10 on a slab, with HSE06 for the band edges that are marked so", "program": "dft", "known_error": "In our tests on ten faces, ionisation energies were on average 0.4 eV off in HSE06 and 0.8 in r²SCAN, and up to 1.1 and 1.7 too low (MgO), and seven faces' affinities 0.3 and 0.4 eV off on average, and up to 0.9 and 1.2; the surface energy is untested."}, "notes": ["The cut isn't flat, but goes round some atoms.", "The cut breaks 10.6 Ba–Sb (3.54 to 3.59 Å) bonds per nm², for the two new faces together.", "The slab is bare and stoichiometric. A learned potential (PET-OMat) chose its cut and starting positions, from which r²SCAN+rVV10 relaxed it, with its middle held. A reconstruction may have been missed.", "The remaining notes are on the crystal's structure and ground state.", "Without spin–orbit coupling, a narrow gap in r²SCAN+rVV10 of a compound of Sb, Te, Hg or Tl can be too wide as well as too narrow.", "With spin–orbit coupling a gap in r²SCAN+rVV10 is usually too narrow, so it needn't be nearer the real one than the gap without."], "caution": "The crystal's structure or ground state is in some doubt; see the notes after the results.", "values": {"surface_energy_J_per_m2": 0.55, "ionisation_energy_eV": 3.14, "electron_affinity_eV": 2.58, "ionisation_energy_hse06_eV": 3.25, "electron_affinity_hse06_eV": 2.42, "gap_at_face_eV": 0.57, "tensile_surface_stress_averaged_over_directions_N_per_m": 0.4, "outer_atoms_move_out_from_slab_middle_A": {"Ba": {"least": -0.15, "greatest": 0.04}}}, "structure": {"cell": {"a": 14.139, "b": 21.175, "c": 7.158}, "sites": [["Ba", "4c", 0.0165, 0.25, 0.176], ["Ba", "4c", 0.2346, 0.25, 0.6995], ["Ba", "8d", 0.0094, 0.0768, 0.7708], ["Ba", "8d", 0.2378, 0.0768, 0.3048], ["Ga", "8d", 0.1264, 0.6634, 0.5153], ["Sb", "4c", 0.2681, 0.25, 0.209], ["Sb", "4c", 0.4809, 0.25, 0.8195], ["Sb", "8d", 0.0126, 0.5897, 0.7304], ["Sb", "8d", 0.241, 0.5898, 0.3014]], "relaxed_in": "r²SCAN+rVV10", "starting_structure": "a calculated one from the Materials Project", "slab": {"atoms": 112, "thickness_A": 28.3, "surface_cell": {"a": 7.16, "b": 21.17, "gamma": 90.0}}}, "ground_state": {"method": "r²SCAN+rVV10", "program": "dft", "energy_above_hull_meV_per_atom": 0, "magnetic_order": "none"}, "notes_on_the_results": {"notes": ["The values leave out spin–orbit coupling, which takes the crystal's gap from 0.57 to 0.38 eV, and can move both band edges.", "The remaining notes are on the crystal's structure and ground state.", "The ground state's band edges weren't searched for again with spin–orbit coupling, so its gap with that may be too wide."]}, "run_times": {"this_property": ["The learned potential PET-OMat, first guess at the structure, which DFT may not use (56 atoms): 8 s on 4 vCPUs (AMD EPYC).", "The learned potential PET-OMat, screening and relaxations of candidate slabs, 4 runs: from 1.9 min (at most 128 atoms, 1 face) to 5.7 min (at most 128 atoms, 12 faces) on 16 vCPUs, summing to 14 min.", "r²SCAN+rVV10 relaxation in a fixed cell, 6 runs (cell with vacuum): from 71 s (56 atoms, 8 k-points, 5 steps) to 4.6 min (112 atoms, 8 k-points, 5 steps) on 16 vCPUs (AMD EPYC), summing to 15 min.", "r²SCAN+rVV10 single point, 12 runs: from 18 s (56 atoms, 3 k-points, cell with vacuum) to 3.8 min (112 atoms, 8 k-points, cell with vacuum) on 16 vCPUs (AMD EPYC), summing to 14 min.", "r²SCAN+rVV10 single point with band energies, 5 runs: from 20 s (56 atoms, 6 k-points, bands at 1 k-point) to 6.9 min (112 atoms, 8 k-points, bands at 11 k-points, cell with vacuum) on 16 vCPUs (AMD EPYC), summing to 19 min.", "HSE06 single point (56 atoms, 4 k-points): 43 s on 32 vCPUs (AMD EPYC).", "HSE06 single point, 3 runs (56 atoms, cell with vacuum): from 2.5 min to 7.2 min (both of those: 3 k-points) on 16 vCPUs (AMD EPYC), summing to 15 min.", "Together these used 21 vCPU-hours.", "These runs were for 3 cuts of its faces together."]}}